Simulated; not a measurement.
{"property": "XPS core-level shifts at a defect", "host": "α-quartz SiO₂", "formula": "SiO2", "space_group": "P3_221", "defect": "Hf on a site of Si next to an interstitial O", "symbol": "Hf_Si–O_i(-2)", "charge": -2, "series": ["Core-level shifts of Hf in α-quartz SiO₂", "Core-level shifts of the host's atoms around a guest on a site of Si next to an interstitial O in α-quartz SiO₂"], "method": "Every value is calculated by DFT, and not measured, in the plane-wave PAW program VASP 6.6.1. The cell has 144 sites, on a lattice from r²SCAN in our DFT code, with one mean-value k-point, a cutoff of 410 eV and the PAW files Hf_sv_GW, O and Si_GW. The start is the lowest state of this charge in an earlier search of many sites, shapes and spins, in r²SCAN and HSE06. Its relaxation is in the meta-GGA r²SCAN, as a closed shell. That state's bonds, charges and core levels are used to choose at most three atoms, within 5.5 Å of the defect. On that structure, r²SCAN, the screened hybrid HSE06 and the GGA PBEsol give each one's binding energy as the difference of two total energies (ΔSCF), without and with a whole core hole. Its electron leaves the cell, the valence electrons relax, and the atoms and the other core electrons are held. The hole has no spin, and there is no spin–orbit coupling. Such an energy holds a constant of the PAW file, so only its shift is given, from a reference in the same supercell. Our own code aligns each cell with the perfect one by its far atoms' core levels, and takes out the potential of a charged defect's images, as Kumagai and Oba's point charges (Phys. Rev. B 89, 195205) in the crystal's calculated static permittivity. Bader charges are from critic2, with the smooth valence density summed in the whole density's basins, so they can differ from all-electron ones. The warm-ups start from neutral atoms' density, which in a charged cell draws a harmless warning from VASP's mixer (BRMIX).", "definitions": "A positive shift is to a higher binding energy. It's that between two peaks of one sample, with one Fermi level, in the limit of few defects. A defect that moves the Fermi level also moves all the peaks together, which isn't counted. A charged defect's own potential is counted, with no screening by free carriers or by a nearby defect of the other sign. The initial-state part is from the Kohn–Sham core level in the ground state, and the screening part is the rest, which is negative where the electrons screen the hole better than at the reference. The final state is the one that an SCF with a closed shell reached, and there are no satellites, widths or intensities. Few atoms lie beside a dilute defect, so a shift doesn't show that its peak could be seen. A small v is a vacancy.", "lab_check": "This method missed its lab check, whose mark was a mean miss of 25%. On 36 shifts of a host's atom with one or two known bonds changed, r²SCAN's mean miss was 0.63 eV, or 56% of the measured shifts' mean size (59% in HSE06 and 52% in PBEsol). Of the 34 that were measured at 0.3 eV or more, it gave 33 the right sign and 1 almost no shift, but it gave the smaller shift of Si–H in silicon the wrong sign. All are lines of O, C, Si, Ge or As, so no metal's line was checked, and none was measured at a lone defect in a bulk crystal. They are of the same bond at a surface, at an interface or in a film, where its strain, screening and charge differ. Our shift was too large in 13 of the 14 where our defect was charged (mostly O–H), and too small in 15 of the 22 where it was neutral. On 6 shifts between two forms of a guest, mostly in heavily doped or implanted samples, r²SCAN's mean miss was 2.55 eV (89%), with every sign right. Most of that miss is from two shifts in SiO₂ between forms of opposite charge, which it made about 2.5 times too large.", "known_error": "In our tests in r²SCAN, a cell about twice as large moved 35 shifts at 16 charged defects by a mean 0.02 eV (1.5% of their mean size) and at most 0.08, and 12 shifts at 6 neutral ones by a mean 0.04 eV (6%) and at most 0.15, at a deep defect in silicon. A cutoff of 600 eV with harder PAW files for the light elements moved 20 shifts by a mean 0.01 eV (0.7%). Like atoms' core levels in the perfect cells differ by up to 0.04 eV, and mostly by under 0.01, so a shift of under 0.1 eV means little. Searching 61 defects again, with three times the random moves, found a lower state at 7 of their 183 stable charges (4%).", "notes": ["In our tests on a few gas molecules, this PAW file for Hf, with its frozen core, made Hf 4f shifts from the HfO₂ molecule's line about 0.3 eV (19%) larger than all-electron ΔSCF's in PySCF.", "In our tests on a few gas molecules, the frozen core of this PAW file for Si made Si 2p shifts about 10% larger than all-electron ΔSCF's in PySCF with bonds to F or Cl, and about 20% with bonds to O."], "lines": [{"line": "Hf 4f", "atom": "Hf2", "which": "the defect's own Hf", "neighbours_in_r²SCAN": "5 O at 1.96 to 2.07 Å", "Bader_charge_in_r²SCAN_e": 2.63, "against": "the line of Hf_Si(0) in the same crystal", "shift_eV": {"r²SCAN": -2.36, "HSE06": -2.37, "PBEsol": -2.35}, "agreement_between_methods": "The three methods agree on the sign. They span 0.02 eV, or 1% of their mean size.", "parts_in_r²SCAN_eV": {"initial_state": -2.22, "screening": -0.14}, "alignment_and_images_included_in_r²SCAN_eV": -1.33, "reference_sites_in_r²SCAN": [{"neighbours": "4 O at 1.92 to 1.93 Å", "Bader_charge_e": 2.58}]}, {"line": "O 1s", "atom": "O3", "which": "part of the defect itself, on no site of O's own or sharing one", "neighbours_in_r²SCAN": "1 Si at 1.70 Å and 1 Hf at 2.01 Å", "Bader_charge_in_r²SCAN_e": -1.47, "against": "the line of O in the perfect crystal", "shift_eV": {"r²SCAN": -4.4, "HSE06": -4.42, "PBEsol": -4.26}, "agreement_between_methods": "The three methods agree on the sign. They span 0.16 eV, or 4% of their mean size.", "parts_in_r²SCAN_eV": {"initial_state": -3.49, "screening": -0.91}, "alignment_and_images_included_in_r²SCAN_eV": -1.31, "reference_sites_in_r²SCAN": [{"neighbours": "2 Si at 1.61 to 1.62 Å", "Bader_charge_e": -1.62}]}, {"line": "Si 2p", "atom": "Si4", "which": "the Si whose bonds the defect changes most, or one of several such, which is on or near a site of its own, 1.4 Å from the nearest part of the defect", "neighbours_in_r²SCAN": "5 O at 1.68 to 1.75 Å", "Bader_charge_in_r²SCAN_e": 3.23, "against": "the line of Si in the perfect crystal", "shift_eV": {"r²SCAN": -2.51, "HSE06": -2.52, "PBEsol": -2.47}, "agreement_between_methods": "The three methods agree on the sign. They span 0.05 eV, or 2% of their mean size.", "parts_in_r²SCAN_eV": {"initial_state": -2.17, "screening": -0.34}, "alignment_and_images_included_in_r²SCAN_eV": -1.29, "reference_sites_in_r²SCAN": [{"neighbours": "4 O at 1.61 to 1.62 Å", "Bader_charge_e": 3.23}]}], "structure_in_r²SCAN": {"shape": "One O lies between the sites, with 2 Si at 1.58 to 1.73 Å. One Hf lies 0.51 Å from a 4-fold site of Si, with 5 O at 1.96 to 2.07 Å. One O lies between the sites, with 1 Si at 1.70 Å and 1 Hf at 2.01 Å. A 2-fold site of O is empty, 1.10 Å from the O, 3.11 Å from the Hf and 1.28 Å from the O.", "largest_force_eV_per_Å": 0.02, "triplet_above_the_closed_shell_at_this_structure_and_k_point_eV": 5.66, "nearest_and_most_shifted_atoms": {"columns": "atom, x, y and z (Å from the defect's middle), Bader charge (e), and initial-state shift (eV; Hf 4f, O 1s and Si 2p) from its own site in the perfect crystal, or for one of the defect's own atoms from its reference", "rows": ["O1 -1.222 -0.805 1.220 -1.60 -3.01", "Hf2 1.225 1.184 -1.571 +2.63 -2.22", "O3 0.535 -0.061 -0.154 -1.47 -3.49", "Si4 0.501 -0.729 1.405 +3.23 -2.17", "Si5 -2.143 -0.730 -0.064 +3.21 -2.02", "O6 0.268 2.843 -1.163 -1.47 -2.17", "O7 0.153 0.215 -2.912 -1.47 -2.65", "O8 2.945 0.926 -0.576 -1.47 -3.07", "O9 2.372 1.979 -3.098 -1.51 -2.85", "O10 0.360 -2.186 2.335 -1.60 -2.65", "O11 2.222 -1.014 1.280 -1.60 -2.91", "O12 0.482 0.433 2.615 -1.61 -2.36", "O13 -3.556 -1.293 0.512 -1.61 -1.91", "O14 -2.451 0.761 -0.678 -1.62 -1.53", "Si15 3.077 -0.570 -0.014 +3.19 -2.49", "O16 -1.829 -1.668 -1.357 -1.62 -1.57"]}, "references": {"Hf_Si(0)": "One Hf lies on a 4-fold site of Si, with 4 O at 1.92 to 1.93 Å."}, "primitive_cell_Å": ["4.9192 0.0000 0.0000", "-2.4596 4.2602 0.0000", "0.0000 0.0000 5.4160"], "supercell_matrix": [[-2, 1, 0], [-2, -3, 0], [2, 1, 2]], "nearest_image_Å": 13}, "run_times": ["r²SCAN relaxation in VASP, with core levels and a triplet's single point (145 atoms): 1,268 s on 16 vCPUs (Intel Xeon).", "r²SCAN relaxation of the perfect cell in VASP, with core levels and Bader charges (144 atoms): 271 s on 16 vCPUs (Intel Xeon).", "r²SCAN relaxation in VASP, with core levels, a triplet's single point and Bader charges (144 atoms): 820 s on 16 vCPUs (AMD EPYC).", "r²SCAN single point in VASP, and its Bader charges in critic2, 3 runs (144 to 145 atoms): 191 to 316 s each on 16 vCPUs (AMD EPYC).", "r²SCAN single points without a core hole and with each, in VASP, from a semilocal warm-up, 4 runs (144 to 145 atoms): 248 to 1,039 s each on 16 vCPUs (AMD EPYC, Intel Xeon).", "HSE06 single point without a core hole, in VASP, from a semilocal warm-up, 3 runs (144 to 145 atoms): 608 to 713 s each on 16 vCPUs (AMD EPYC, Intel Xeon).", "HSE06 single point with a core hole, in VASP, from a semilocal warm-up, 6 runs (144 to 145 atoms): 763 to 1,044 s each on 16 vCPUs (AMD EPYC, Intel Xeon).", "PBEsol single points without a core hole and with each, in VASP, from a semilocal warm-up, 4 runs (144 to 145 atoms): 152 to 460 s each on 16 vCPUs (AMD EPYC, Intel Xeon).", "PBEsol single point without a core hole, in VASP, from a semilocal warm-up (144 atoms): 74 s on 16 vCPUs (Intel Xeon)."]}